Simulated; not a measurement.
{"formula": "CaAg2Ga4", "space_group": "C2/m", "property": "relaxed structure and formation energy", "method": {"name": "r²SCAN", "program": "dft", "known_error": "On alloys and other crystals with few anions or none in our tests, it missed measured formation enthalpies by 0.05 eV per atom and volumes by 1.5% on average. Its competing phases and elements may have used any of our builds. Put on one zero, their energies agreed within 0.13 meV per atom in nine of ten, but about one magnetic run in fifty ended in another state."}, "notes": ["A learned potential took the relaxation's first steps, and DFT finished it. No distortion of lower symmetry was looked for, except any that an order of spins or orbitals brings, so the crystal may be unstable against one.", "The hull is built from a list of measured and predicted phases of these elements, in the same method. Most of those were relaxed by a learned potential and then loosely by DFT, which in a few left the potential's cell as it was.", "In our tests the cohesive energies of 22 transition metals missed by 0.4 eV per atom on average, and a compound carries its elements' errors in proportion.", "The states at the Fermi level are averaged over about 0.1 eV.", "The formation energy is relative to fcc Ca, fcc Ag and α-Ga.", "Our list of phases has no other structure of this formula, so none was compared."], "structure": {"cell": {"a": 9.244, "b": 6.702, "c": 5.174, "beta": 123.25}, "sites": [["Ca", "2a", 0, 0, 0], ["Ag", "4i", 0.4308, 0, 0.1809], ["Ga", "8j", 0.1846, 0.194, 0.6544]], "relaxed_in": "r²SCAN", "before_relaxation": {"source": "a calculated one from the Alexandria database", "space_group": "C2/m", "cell": {"a": 9.244, "b": 6.743, "c": 5.364, "beta": 123.92}, "sites": [["Ca", "2a", 0, 0, 0], ["Ag", "4i", 0.4343, 0, 0.1823], ["Ga", "8j", 0.1843, 0.1957, 0.6539]]}}, "values": {"formation_energy_eV_per_atom": -0.19, "energy_above_hull_meV_per_atom": 112, "cohesive_energy_eV_per_atom": 2.93, "band_gap_eV": 0.0, "states_at_fermi_level_per_eV_per_atom": 0.35, "unenhanced_sommerfeld_coefficient_mJ_per_K2_per_mol_of_atoms": 0.83, "density_g_per_cm3": 6.62, "volume_Å3_per_atom": 19.15, "magnetic_order": "none", "dimensions_of_bonding": 3, "is_polar": false, "nearest_neighbours_Å": {"Ga–Ga": 2.59, "Ag–Ga": 2.66, "Ca–Ga": 3.12}, "neighbours": {"Ca": "12 Ga (4 at 3.12, 4 at 3.19 and 4 at 3.34 Å) and 6 Ag (2 at 3.56 and 4 at 3.63 Å)", "Ag": "8 Ga (4 at 2.66 to 2.74 and 4 at 3.07 to 3.43 Å), 2 Ag at 2.79 and 2.81 Å and 3 Ca (1 at 3.56 and 2 at 3.63 Å)", "Ga": "4 Ga at 2.59 to 3.17 Å, 3 Ag (1 at 2.66, 1 at 2.74 and 1 at 3.07 Å) and 3 Ca (1 at 3.12, 1 at 3.19 and 1 at 3.34 Å)"}, "lowest_mixture_of_other_formulas": [{"formula": "CaGa4", "space_group": "I4/mmm", "share_of_atoms": 0.714, "formation_energy_eV_per_atom": -0.422, "structure_is_from": "the Materials Project"}, {"formula": "Ag", "share_of_atoms": 0.286}], "energy_above_that_mixture_meV_per_atom": 112}, "notes_on_the_results": {"notes": ["No moments survive from a start with parallel spins."]}, "run_times": {"relaxation_and_ground_state": ["The learned potential PET-MAD, first guess at the structure, which DFT may not use (7 atoms): 17 s on 4 vCPUs (AMD EPYC).", "r²SCAN single point, 4 runs (7 atoms): from 11 s (252 k-points, light settings) to 21 s (640 k-points) on 4 vCPUs (AMD EPYC), summing to 59 s.", "r²SCAN relaxation, 2 runs (7 atoms): 12 s (288 k-points, 6 steps) and 21 s (640 k-points, 5 steps) on 16 vCPUs (AMD EPYC).", "r²SCAN single point with band energies (7 atoms, 392 k-points, bands at 468 k-points): 13 s on 16 vCPUs (AMD EPYC).", "Together these used 17 vCPU-minutes."]}}